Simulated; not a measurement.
{"formula": "BaCa2RhIn", "space_group": "P4/mmm", "property": "orbital make-up of the electronic states", "method": {"name": "r²SCAN, with Löwdin's projections of the states", "program": "our DFT code", "known_error": "In our tests on 61 crystals, our DFT code and VASP agreed within 0.05 eV on a centre and 1 point on a share nine times in ten, but another choice of orbitals often changes a share by 10 to 60% of itself, and typically moves a centre by 0.1 eV, or by 0.3 for an early metal's d and 0.7 for a metal's p."}, "notes": ["Our DFT code projects the states on free atoms' orbitals, made orthogonal by Löwdin's method, and our own script averages over energy, so counts and shares are approximate.", "A shell's centre is the mean energy of the middle 80% of its filled states, over all its element's atoms, and its marks are the means around their 10% and 90% points. Its count includes its share of the bonds, so a formally empty shell has one too.", "Energies are from the Fermi level, and states are counted down to −12 eV, or −17 for Ba 5p, In 5s and In 5p. A shell may have gaps between its marks, so its centre is a mean and needn't be a level. Weight in a distant band can pull a mark far out, and the centre too.", "Densities of states are of both spins, and are converged to about 5%, except beside narrow peaks and in dips. Those at the Fermi level are averaged over about 0.1 eV, so beside a steep edge they take in its tail.", "The rest of the states lies in shells that aren't named, such as most elements' outer s, or in no orbital, as between the atoms. Most metals' empty p shells aren't projected on, so their neighbours' counts and shares take in part of that weight.", "The empty d shells of Ba and Ca are projected on for the shares, and not for the counts.", "The d shells of Ba and Ca are wide enough to take in part of the neighbours' states, so their weight at the Fermi level can be too high.", "These states are calculated without spin–orbit coupling, which would split Ba 5p and In 5p.", "The remaining notes are on the crystal's structure and ground state.", "r²SCAN can give a metal moments that are too large, or that the real one lacks, and can choose the wrong order."], "caution": "The crystal's structure or ground state is in some doubt; see the notes after the results.", "structure": {"cell": {"a": 5.468, "c": 5.375}, "sites": [["Ba", "1a", 0, 0, 0], ["Ca", "2e", 0, 0.5, 0.5], ["Rh", "1d", 0.5, 0.5, 0.5], ["In", "1c", 0.5, 0.5, 0]], "relaxed_in": "r²SCAN", "starting_structure": "a calculated one from the Alexandria database"}, "values": {"filled_shells": {"Ba 5p": {"electrons_per_atom": 6.0, "centre_eV": -14.6, "lower_mark_eV": -14.7, "upper_mark_eV": -14.4}, "Rh 4d": {"electrons_per_atom": 8.9, "centre_eV": -2.11, "lower_mark_eV": -2.5, "upper_mark_eV": -1.4}, "In 5s": {"electrons_per_atom": 1.5, "centre_eV": -5.34, "lower_mark_eV": -6.0, "upper_mark_eV": -3.0}, "In 5p": {"electrons_per_atom": 3.0, "centre_eV": -1.51, "lower_mark_eV": -2.8, "upper_mark_eV": -0.3}}, "states_at_the_fermi_level_per_eV_per_atom": 0.48, "mean_states_per_eV_per_atom_in_ranges_from_the_fermi_level": {"−1.5 to 0 eV": 0.61, "−0.3 to 0 eV": 0.51, "0 to 0.3 eV": 0.55, "0 to 1.5 eV": 0.72}, "shares_at_the_fermi_level_percent": {"Ba 5d": 31, "In 5p": 24, "Ca 3d": 15, "Rh 4d": 13, "In 5s": 1, "the rest": 16}, "states_at_the_fermi_level_per_eV_per_atom_of_its_element": {"Ba 5d": 0.75, "Ca 3d": 0.18, "Rh 4d": 0.32, "In 5s": 0.013, "In 5p": 0.56}}, "ground_state": {"method": "r²SCAN", "program": "our DFT code", "energy_above_hull_meV_per_atom": 53, "magnetic_order": "ferromagnetic", "kind_of_order_is_decided_in_this_method": false}, "notes_on_the_results": {"notes": ["Within 1.5 eV of the Fermi level the density of states, per eV and atom and averaged over about 0.1 eV, is highest (1.46) at +1.45 eV. Within 1.5 eV of the Fermi level it is lowest (0.46) at −0.05 eV.", "The remaining notes are on the crystal's structure and ground state.", "The magnetic order is undecided, since a rougher run with opposed spins, which are slight within the atomic spheres, ended near or below parallel spins and wasn't followed up."]}, "run_times": {"this_property": ["Our DFT code, r²SCAN single point with density of states, 6 runs (5 atoms, 12×12×12 k-mesh for the density of states, spin-polarised): from 35 s (10×10×10 k-mesh) to 84 s (7×7×7 k-mesh) on 16 vCPUs (AMD EPYC), summing to 5.7 min.", "Of these, the runs added for the analysis of the shells (methods run: r²SCAN) used 47 vCPU-minutes.", "Of these, the runs added for the analysis of the Fermi level (methods run: r²SCAN) used 45 vCPU-minutes.", "A calculation may also rest on runs that weren't added for it."]}}